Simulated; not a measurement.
{"formula": "Ag4Bi3GeTe8", "space_group": "R-3m", "property": "relaxed structure and formation energy", "method": {"name": "r²SCAN+rVV10", "program": "dft"}, "notes": ["A learned potential took the relaxation's first steps, and DFT finished it. No distortion of lower symmetry was looked for, except any that an order of spins or orbitals brings, so the crystal may be unstable against one.", "The values with spin–orbit coupling rest on a further run, with no atom moved. All the others leave it out. In our tests on four compounds of Pb, formation energies lay 0.12 eV per atom below measured enthalpies on average without the coupling, and 0.03 below with it.", "The hull is built from a list of measured and predicted phases of these elements, in the same method. Most of those were relaxed by a learned potential and then loosely by DFT, which in a few left the potential's cell as it was.", "In our tests the cohesive energies of 22 transition metals missed by 0.4 eV per atom on average, and a compound carries its elements' errors in proportion.", "Without spin–orbit coupling, which lowers free atoms of Tl, Pb, Bi and Po, the cohesive energy is too high.", "The states at the Fermi level are averaged over about 0.1 eV.", "A label such as Ag1 counts that element's sites, in the structure's order.", "Our list of phases has no other structure of this formula, so none was compared."], "values": {"formation_energy_eV_per_atom": -0.139, "energy_above_hull_meV_per_atom": 34, "cohesive_energy_eV_per_atom": 2.91, "band_gap_eV": 0.0, "states_at_fermi_level_per_eV_per_atom": 0.24, "unenhanced_sommerfeld_coefficient_mJ_per_K2_per_mol_of_atoms": 0.57, "density_g_per_cm3": 7.98, "volume_Å3_per_atom": 27.99, "magnetic_order": "none", "formation_energy_with_spin_orbit_eV_per_atom": -0.104, "band_gap_with_spin_orbit_eV": 0.0, "states_at_fermi_level_with_spin_orbit_per_eV_per_atom": 0.27, "dimensions_of_bonding": 3, "is_polar": false, "nearest_neighbours_Å": {"Ag–Te": 2.96, "Ge–Te": 3.03, "Bi–Te": 3.12}, "neighbours": {"Ag1": "6 Te at 3.05 Å [AgTe₆ octahedron, angles 86 to 94°]", "Ag2": "6 Te at 2.96 Å [AgTe₆ octahedron, angles 86 to 94°]", "Bi": "6 Te at 3.12 Å [BiTe₆ octahedron]", "Ge": "6 Te at 3.03 Å [GeTe₆ octahedron]", "Te1": "3 Ag at 2.96 Å and 3 Bi at 3.12 Å", "Te2": "3 Ag (2 at 2.96 and 1 at 3.05 Å), 1 Ge at 3.03 Å and 2 Bi at 3.12 Å"}, "lowest_mixture_of_other_formulas": [{"formula": "Ag2Te", "space_group": "P2_1/c", "share_of_atoms": 0.375, "formation_energy_eV_per_atom": -0.081, "structure_is_from": "the Materials Project"}, {"formula": "Bi2Te3", "space_group": "R-3m", "share_of_atoms": 0.312, "formation_energy_eV_per_atom": -0.268, "structure_is_from": "the Materials Project"}, {"formula": "BiGeTe3", "space_group": "P-31m", "share_of_atoms": 0.312, "formation_energy_eV_per_atom": -0.189, "structure_is_by_analogy": true}], "energy_above_that_mixture_meV_per_atom": 34}, "structure": {"cell": {"a": 8.651, "c": 20.729}, "sites": [["Ag", "3a", 0, 0, 0], ["Ag", "9e", 0.5, 0, 0], ["Bi", "9d", 0.5, 0, 0.5], ["Ge", "3b", 0, 0, 0.5], ["Te", "6c", 0, 0, 0.2567], ["Te", "18h", 0.1616, 0.8384, 0.5877]], "relaxed_in": "r²SCAN+rVV10", "before_relaxation": {"source": "a calculated one from the Alexandria database", "space_group": "R-3m", "cell": {"a": 8.749, "c": 20.938}, "sites": [["Ag", "3a", 0, 0, 0], ["Ag", "9e", 0.5, 0, 0], ["Bi", "9d", 0.5, 0, 0.5], ["Ge", "3b", 0, 0, 0.5], ["Te", "6c", 0, 0, 0.2563], ["Te", "18h", 0.1616, 0.8384, 0.5875]]}}, "notes_on_the_results": {"notes": ["Through its 6 Te, Ag1 shares edges with 6 Ag and 6 Bi, and corners with 6 Ge. Through its 6 Te, Ag2 shares edges with 6 Ag, 4 Bi and 2 Ge, and corners with 6 Bi. Through its 6 Te, Bi shares edges with 6 Ag, 4 Bi and 2 Ge, and corners with 6 Ag. Through its 6 Te, Ge shares edges with 6 Ag and 6 Bi, and corners with 6 Ag.", "The formation energy is relative to fcc Ag, rhombohedral Bi, diamond Ge and trigonal Te.", "No lower state came from starting with parallel spins."], "on_the_method": {"known_error": "On compounds with a large volume per atom in our tests, it missed measured formation enthalpies by 0.06 eV per atom and volumes by 1.7% on average. Its competing phases and elements may have used any of our builds. Put on one zero, their energies agreed within 0.13 meV per atom in nine of ten, but about one magnetic run in fifty ended in another state."}}, "run_times": {"relaxation_and_ground_state": ["The learned potential PET-MAD, first guess at the structure, which DFT may not use (16 atoms): 15 s on 4 vCPUs (Intel Xeon).", "r²SCAN+rVV10 single point, 2 runs (16 atoms): 9 s (4×4×4 k-mesh, light settings) and 25 s (3×3×3 k-mesh, spin-polarised) on 4 vCPUs.", "r²SCAN+rVV10 single point, 3 runs (16 atoms): from 8 s (4×4×4 k-mesh, spin-polarised, light settings) to 18 s (8×8×8 k-mesh) on 16 vCPUs (Intel Xeon), summing to 35 s.", "r²SCAN+rVV10 relaxation (16 atoms, 108 k-points, 5 steps): 12 s on 16 vCPUs (AMD EPYC).", "r²SCAN+rVV10 single point with band energies (16 atoms, 5×5×5 k-mesh, bands at 65 k-points): 11 s on 16 vCPUs (AMD EPYC).", "r²SCAN+rVV10 single point with density of states (16 atoms, 50 k-points, 400-point k-mesh for the density of states): 29 s on 16 vCPUs (AMD EPYC).", "r²SCAN+rVV10+SOC single point with density of states (16 atoms, 50 k-points, 400-point k-mesh for the density of states): 31 s on 16 vCPUs (Intel Xeon).", "Together these used 35 vCPU-minutes."]}}